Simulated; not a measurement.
{"formula": "VO2F", "space_group": "P3_1", "property": "refractive index and optical absorption", "method": {"name": "r²SCAN by independent particles, moved to HSE06's gap, without excitons, local fields, phonons or spin–orbit coupling", "program": "dft", "known_error": "In our tests on 54 crystals with direct gaps over 1.2 eV, it missed the refractive index measured below the gap by 3% on average, while Abbe numbers were about a quarter too high, and absorption near the edge was often only half the measured."}, "notes": ["The onsets share the error of HSE06's gap. In our tests on 25 oxides of early transition metals to which it gave 2 to 4 eV, HSE06 missed the measured gap, mostly an edge of absorption, by 0.4 eV on average, and was usually too wide.", "Coordinates of k are in the reciprocal axes of the conventional cell.", "The remaining notes are on the crystal's structure and ground state.", "In our tests on thirteen oxides of pentavalent V, the gap in r²SCAN was from 13% narrower than the measured one to 30% wider, and more often wider."], "values": {"refractive_index_at_long_wavelengths": 2.22, "electronic_permittivity": 4.93, "refractive_index_at_589_nm": 2.34, "refractive_index_at_589_nm_by_polarisation": {"across c": 2.26, "along c": 2.49}, "birefringence_at_long_wavelengths": 0.189, "birefringence_at_589_nm": 0.228, "abbe_number": 13, "onset_of_direct_absorption_at_1_per_μm_eV": 3.51, "onset_above_band_gap_eV": 0.02, "onset_of_direct_absorption_at_10_per_μm_eV": 3.78, "direct_absorption_at_589_nm_per_μm": 0, "efficiency_of_an_ideal_solar_cell_0.5_μm_thick_by_direct_absorption_percent": 1.2}, "structure": {"cell": {"a": 5.155, "c": 12.752}, "sites": [["V", "3a", 0.0075, 0.3829, 0], ["V", "3a", 0.0279, 0.2927, 0.5003], ["O", "3a", 0.0132, 0.7699, 0.2556], ["O", "3a", 0.0939, 0.0879, 0.0899], ["O", "3a", 0.2334, 0.654, 0.0848], ["O", "3a", 0.4457, 0.3372, 0.2544], ["F", "3a", 0.0939, 0.6848, 0.585], ["F", "3a", 0.5584, 0.3276, 0.7543]], "relaxed_in": "r²SCAN", "starting_structure": "a calculated one from the Materials Project"}, "ground_state": {"method": "r²SCAN", "program": "dft", "energy_above_hull_meV_per_atom": 16, "magnetic_order": "none"}, "notes_on_the_results": {"notes": ["Every transition is moved up by 1.10 eV, which makes the least direct gap 3.49 eV, as in HSE06. That is also its band gap.", "The transition across r²SCAN's least direct gap, at a point near k = (0, 0, 0.17), is weak: its Kane energy 2|p|²/m is 0.01 eV, as a mean over polarisations (0.01 across c and 0.00 along c). That is summed over the 2 transitions within about 0.03 eV of the lowest. The first transition at that point whose mean Kane energy is 1 eV or more lies 1.20 eV higher.", "The polarisations' onsets lie close together: their spread, from where one reaches 1 per μm to where all do, is 0.03 eV.", "Up to 10 eV, the mean ε₂, smoothed by 0.1 eV, has peaks of 9.8 at 5.1 eV and 4.2 at 7.7 eV.", "The remaining notes are on the crystal's structure and ground state.", "Another structure of this formula, one from the Materials Project in space group Cc, lies 12 meV per atom below the crystal."]}, "run_times": {"this_property": ["HSE06 single point with band energies (24 atoms, 50 k-points, bands at 6 k-points): 1.8 min on 16 vCPUs (Intel Xeon).", "r²SCAN single point with independent-particle optics (24 atoms, 75 k-points, 192 bands, k·p interpolation between the k-points): 1.9 min on 4 vCPUs (Intel Xeon).", "r²SCAN single point with independent-particle optics (24 atoms, 75 k-points, 1 k-point for the optics, 64 empty bands): 71 s on 4 vCPUs (Intel Xeon).", "Together these used 42 vCPU-minutes."]}}